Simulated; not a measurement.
{"formula": "Cs2NbSe2S", "space_group": "C2/m", "property": "Bader charges", "method": {"name": "r²SCAN+rVV10, with Bader's analysis of the density", "program": "our DFT code", "known_error": "In our tests on over 100 crystals, our DFT code's and VASP's mean charges of an element differed by 0.01 e in the median, and by about 0.3 e at most, in perchlorates, where our DFT code's match a calculation with all the electrons."}, "notes": ["A Bader charge is not an oxidation state: in a salt it's usually smaller, and in an alloy it also counts how the atoms share the space.", "Our own script averages the atoms' charges, and gives any maximum of the density on a bond between two like atoms of a non-metal or metalloid to those atoms.", "The remaining notes are on the crystal's structure and ground state.", "The gap in r²SCAN+rVV10 is typically 20 to 30% too narrow, by our tests."], "values": {"mean_charges_e": {"Cs": 0.81, "Nb": 1.59, "Se": -1.07, "S": -1.08}, "mean_basin_volumes_Å3": {"Cs": 40.2, "Nb": 16.4, "Se": 46.3, "S": 34.0}}, "structure": {"cell": {"a": 14.451, "b": 7.449, "c": 10.415, "beta": 126.61}, "sites": [["Cs", "4i", 0.0809, 0, 0.3485], ["Cs", "4i", 0.2853, 0, 0.1795], ["Nb", "4i", 0.3963, 0, 0.8368], ["Se", "4i", 0.206, 0, 0.7721], ["Se", "4i", 0.3986, 0, 0.6079], ["S", "4g", 0, 0.2477, 0]], "relaxed_in": "r²SCAN+rVV10", "starting_structure": "a calculated one from the Open Quantum Materials Database"}, "ground_state": {"method": "r²SCAN+rVV10", "program": "our DFT code", "energy_above_hull_meV_per_atom": 34, "magnetic_order": "none"}, "notes_on_the_results": {"notes": ["The remaining notes are on the crystal's structure and ground state.", "The crystal's relaxation began in space group P-1 with 12 atoms in the primitive cell, and ended within 0.03 Å of the higher symmetry of space group C2/m."]}, "run_times": {"this_property": ["Our DFT code, r²SCAN+rVV10 single point with Bader charges (12 atoms, 100 k-points): 23 s on 16 vCPUs (Intel Xeon)."]}}